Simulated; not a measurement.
{"formula": "Ca3Sc2HfAs6", "space_group": "C2/m", "property": "orbital make-up of the electronic states", "method": {"name": "r²SCAN, with Löwdin's projections of the states", "program": "our DFT code", "known_error": "In our tests on 61 crystals, our DFT code and VASP agreed within 0.05 eV on a centre and 1 point on a share nine times in ten, but another choice of orbitals often changes a share by 10 to 60% of itself, and typically moves a centre by 0.1 eV, or by 0.3 for an early metal's d and 0.7 for a metal's p."}, "notes": ["Our DFT code projects the states on free atoms' orbitals, made orthogonal by Löwdin's method, and our own script averages over energy, so counts and shares are approximate.", "A shell's centre is the mean energy of the middle 80% of its filled states, over all its element's atoms, and its marks are the means around their 10% and 90% points. Its count includes its share of the bonds, so a formally empty shell has one too.", "Energies are from the Fermi level, and states are counted down to −17 eV. A shell may have gaps between its marks, so its centre is a mean and needn't be a level. Weight in a distant band can pull a mark far out, and the centre too.", "Densities of states are of both spins, and are converged to about 5%, except beside narrow peaks and in dips. Those at the Fermi level are averaged over about 0.1 eV, so beside a steep edge they take in its tail.", "The rest of the states lies in shells that aren't named, such as most elements' outer s, or in no orbital, as between the atoms. Most metals' empty p shells aren't projected on, so their neighbours' counts and shares take in part of that weight.", "The empty d shell of Ca is projected on for the shares, and not for the counts.", "The d shells of Ca and Sc are wide enough to take in part of the neighbours' states, so their weight in the filled states and at the Fermi level can be too high.", "These states are calculated without spin–orbit coupling, which would split Hf 5d."], "structure": {"cell": {"a": 6.888, "b": 11.917, "c": 7.144, "beta": 108.72}, "sites": [["Ca", "2a", 0, 0, 0], ["Ca", "4g", 0, 0.3321, 0], ["Sc", "4h", 0, 0.1665, 0.5], ["Hf", "2d", 0, 0.5, 0.5], ["As", "4i", 0.245, 0, 0.7227], ["As", "8j", 0.2388, 0.3353, 0.7225]], "relaxed_in": "r²SCAN", "starting_structure": "a calculated one from the Alexandria database"}, "values": {"filled_shells": {"Sc 3d": {"electrons_per_atom": 1.7, "centre_eV": null, "lower_mark_eV": null, "upper_mark_eV": -0.6}, "Hf 5d": {"electrons_per_atom": 2.8, "centre_eV": null, "lower_mark_eV": null, "upper_mark_eV": -1.0}, "As 4s": {"electrons_per_atom": 1.7, "centre_eV": -9.8, "lower_mark_eV": -10.5, "upper_mark_eV": -8.6}, "As 4p": {"electrons_per_atom": 4.3, "centre_eV": -1.65, "lower_mark_eV": -3.1, "upper_mark_eV": -0.4}}, "states_at_the_fermi_level_per_eV_per_atom": 0.35, "mean_states_per_eV_per_atom_in_ranges_from_the_fermi_level": {"−1.5 to 0 eV": 0.93, "−0.3 to 0 eV": 0.51, "0 to 0.3 eV": 0.28, "0 to 1.5 eV": 0.14}, "shares_at_the_fermi_level_percent": {"As 4p": 74, "Ca 3d": 12, "Sc 3d": 8, "Hf 5d": 4, "As 4s": 1, "the rest": 2}, "states_at_the_fermi_level_per_eV_per_atom_of_its_element": {"Ca 3d": 0.16, "Sc 3d": 0.16, "Hf 5d": 0.16, "As 4s": 0.004, "As 4p": 0.51}}, "ground_state": {"method": "r²SCAN", "program": "our DFT code", "energy_above_hull_meV_per_atom": 64, "magnetic_order": "none"}, "notes_on_the_results": {"notes": ["Part of Sc 3d lies far down, among the s bands, which pull its lower mark down to −6.8 eV, and can pull its centre too, which comes out at −1.63 eV, so neither is given as a value.", "Part of Hf 5d lies far down, among the s bands, which pull its lower mark down to −8.5 eV, and can pull its centre too, which comes out at −2.51 eV, so neither is given as a value.", "Within 1.5 eV of the Fermi level the density of states, per eV and atom and averaged over about 0.1 eV, is highest (1.42) at −1.00 eV. It stays above half of that from −1.83 to −0.38 eV, which reaches beyond those 1.5 eV. Within 1.5 eV of the Fermi level it is lowest (0.042) at +1.00 eV."]}, "run_times": {"this_property": ["Our DFT code, r²SCAN single point with density of states, 2 runs (12 atoms, 6×6×6 k-mesh, 1,440-point k-mesh for the density of states): 51 to 87 s each on 16 vCPUs.", "Of these, the runs added for the analysis of the shells (methods run: r²SCAN) used 23 vCPU-minutes.", "Of these, the runs added for the analysis of the Fermi level (methods run: r²SCAN) used 14 vCPU-minutes.", "A calculation may also rest on runs that weren't added for it."]}}